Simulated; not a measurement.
{"formula": "InZrSeS", "space_group": "R3m", "property": "Bader charges", "method": {"name": "r²SCAN, with Bader's analysis of the density", "program": "our DFT code", "known_error": "In our tests on over 100 crystals, our DFT code's and VASP's mean charges of an element differed by 0.01 e in the median, and by about 0.3 e at most, in perchlorates, where our DFT code's match a calculation with all the electrons."}, "notes": ["A Bader charge is not an oxidation state: in a salt it's usually smaller, and in an alloy it also counts how the atoms share the space.", "Our own script averages the atoms' charges, and gives any maximum of the density on a bond between two like atoms of a non-metal or metalloid to those atoms.", "Electrons between the atoms, as in an electride, count as an atom's unless the density has a maximum there."], "structure": {"cell": {"a": 3.658, "c": 25.557}, "sites": [["In", "3a", 0, 0, 0], ["Zr", "3a", 0, 0, 0.1583], ["Se", "3a", 0, 0, 0.557], ["S", "3a", 0, 0, 0.7664]], "relaxed_in": "r²SCAN", "starting_structure": "a calculated one from the Alexandria database"}, "values": {"mean_charges_e": {"In": 0.43, "Zr": 1.96, "Se": -1.12, "S": -1.26}, "mean_basin_volumes_Å3": {"In": 30.0, "Zr": 13.2, "Se": 29.3, "S": 26.2}}, "ground_state": {"method": "r²SCAN", "program": "our DFT code", "energy_above_hull_meV_per_atom": 80, "magnetic_order": "none"}, "run_times": {"this_property": ["Our DFT code, r²SCAN single point with Bader charges (4 atoms, 2,700 k-points): 36 s on 4 vCPUs (AMD EPYC)."]}}